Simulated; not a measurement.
{"property": "migration barrier of a dopant or an impurity", "host": "HfO2", "host_structure": "polar orthorhombic", "guest": "Ag", "defect": "interstitial Ag", "charge": 1, "unpaired_electrons": 0, "choice_of_charge": "A rough first look in r²SCAN tried the charges +2, +1 and 0. This one was taken as the lowest of those over part of the gap. It needn't be the stable one at a given Fermi level.", "definition": "The highest point of the lowest path that was found on which the guest can travel without end in at least one direction, counted from the defect's lowest form (a form is a relaxed local minimum), at a fixed charge and spin. As for diffusion in equilibrium, the path needn't pass through that form, though a guest that starts there has to get out of it first. The guest may take a host atom's site while that atom stays beside it (within 3.3 Å for the lowest form, unless the path has a lower one, and about 4.7 Å on the way, or 0.3 Å more in the larger cell). It leaves out the energy to form the defect, and any trapping at others.", "method": "Plane-wave PAW DFT in our DFT code, on the host's r²SCAN lattice, with the supercell fixed and all atoms free. Forms were relaxed from many starts and joined by climbing-image elastic bands, in r²SCAN at 420 eV, in 96 sites with one mean-value k-point. The search then went on from its low forms and hops in 288 sites with the Γ point. In all it took 100 relaxations and 47 bands in r²SCAN. r²SCAN's barrier is from single points on the deciding structures, at 520 eV with one mean-value k-point. HSE06's adds to each of those the change from r²SCAN to HSE06 in the 96-site cell, where both relaxed the forms and the bands. HSE06 had no search of its own. The barrier has no spin polarisation. Single points at 420 eV, with the searches' k-points, then tested the lowest form and the highest saddle against r²SCAN's triplet and, if that lay under 2.5 eV above, against a start with opposite spins. Warnings about magnetism can come from those. A charged cell has a uniform background, and no correction, which would nearly cancel in a barrier. There is no zero-point, thermal, spin–orbit or added dispersion term.", "known_errors": "Against measured barriers of interstitials, r²SCAN missed 13 in covalent semiconductors, mostly silicon, by 0.11 eV on average (at worst 0.75 too low); 5 of H, Li and He in TiO₂, SnO₂ and In₂O₃ by 0.42 eV on average (at worst 1.15 too low); and 10 loosely measured ones, most in nitrides, by 0.43 eV on average (at worst 1.15 too low). HSE06 did about as well. None was of a halogen or in HfO₂, ZrO₂ or Al₂O₃, and a measured barrier can include trapping or be along a harder direction. The search can miss a lower form or path. A second one, with other random starts and twice the effort, moved 3 of 97 barriers by over 0.1 eV. VASP, on the same structures, came within 0.02 eV of 18 r²SCAN barriers of closed-shell defects in hosts with a gap, on average, and 0.11 at worst.", "migration_barrier_eV": {"r2SCAN": 1.23, "HSE06": 1.27}, "r2SCAN_barrier_is_for_travel": "along [0 0 1]", "directions": {"about": "These are r²SCAN's as relaxed, and those by extent count from form A. Directions and planes are in the conventional cell, and stand for their equivalents, which together may span more dimensions than one path does. All but the lowest had a lighter search, and so are upper bounds.", "r2SCAN_barriers_by_extent_of_travel_eV": {"along [0 0 1]": 1.23, "within the (0 1 0) plane": 1.35, "in all three dimensions": 2.39}}, "path": {"about": "Structures and energies here are r²SCAN's as relaxed, before the final single points, and energies count from form A. A letter stands for all of a form's copies by symmetry, and a hop may be taken either way. Up to five of the lowest forms are listed, with those on the path. Other atoms than those named may lie well off their sites.", "forms": {"A": {"r2SCAN_energy_eV": 0.0, "is": "Ag between the sites. Nearest to the guest are 6 O at 2.10 to 2.53 Å and 1 Hf at 2.54 Å."}, "B": {"r2SCAN_energy_eV": 0.16, "is": "Ag between the sites. Nearest to the guest are 7 O at 2.11 to 2.61 Å and 1 Hf at 2.57 Å."}}, "hops": [{"hop": 1, "between": ["A", "A"], "largest_moves": "Ag by 3.1 Å", "r2SCAN_energies_along_it_eV": [0.0, 0.13, 0.53, 0.99, 1.23, 0.92, 0.3, 0.05, 0.0], "is_the_highest": true}], "a_sequence_of_hops_that_repeats": [1], "at_the_highest_saddle": "Nearest to the guest are 2 O at 1.99 to 2.01 Å, 1 O at 2.21 Å and 1 Hf at 2.43 Å."}, "r2SCAN_as_relaxed_by_sites_in_the_supercell_eV": {"96": 1.17, "288": 1.23, "96, for the larger cell's form and saddle": 1.16}, "structures": {"about": "The cells are the host's r²SCAN ones. The atoms are those within 4.5 Å of the guest, in Å from it, as r²SCAN relaxed them. The saddle needn't lie beside the lowest form.", "space_group": "Pca2_1 (29)", "conventional_cell_ang": [[5.246, 0.0, 0.0], [0.0, 5.03, 0.0], [0.0, 0.0, 5.059]], "supercell_ang": [[10.493, 0.0, 10.118], [10.493, 0.0, -10.118], [0.0, 15.091, -10.118]], "lowest_form": ["Ag 0.00 0.00 0.00", "O 1.27 0.89 -1.41", "O -1.26 -1.58 0.71", "O -0.23 1.40 1.70", "O -1.54 1.38 -1.12", "O -0.82 -1.36 -1.77", "O 1.59 -1.75 0.91", "Hf 0.73 -0.31 2.41", "Hf 0.28 2.57 -0.54", "Hf -2.59 -0.39 -0.47", "O 2.35 0.64 1.38", "Hf 0.20 -2.80 -0.41", "Hf 2.92 -0.36 -0.43", "O 1.80 -1.66 -1.68", "Hf 0.59 -0.37 -3.06", "O -2.92 0.63 1.37", "O -0.78 -1.36 3.33", "Hf -2.06 2.32 2.10", "O 1.63 3.33 0.80", "O -0.99 3.69 0.79", "O -0.32 1.32 -3.71", "O -0.31 -3.76 1.38", "Hf -2.10 -2.77 2.13", "O 3.76 1.33 -1.15", "O -3.76 -1.69 0.82", "O -1.51 -3.75 -1.21", "O -0.83 3.76 -1.76", "O 1.83 3.41 -1.74", "O -3.49 -1.78 -1.73", "O 1.90 -1.70 3.46", "Hf -2.06 2.31 -2.99", "O 1.17 0.65 4.11", "O -4.21 0.64 -1.19", "O -1.54 1.35 3.98", "O 2.34 0.63 -3.77", "Hf 3.22 2.35 2.08"], "highest_saddle": ["Ag 0.00 0.00 0.00", "O 0.94 -1.60 0.72", "O -0.49 1.87 -0.52", "O -2.08 -0.72 0.26", "Hf 1.97 0.35 1.38", "Hf -1.71 0.52 -1.76", "O -0.60 -1.25 -2.16", "O 0.28 1.44 2.20", "Hf -1.14 -2.38 1.08", "O 2.02 -0.58 -2.16", "Hf 1.22 -2.33 -1.51", "O 2.54 1.78 -0.14", "O 0.08 1.40 -2.82", "O -0.58 -1.29 2.86", "Hf -1.12 2.91 1.12", "O -2.91 1.62 -0.35", "Hf 1.15 2.80 -1.48", "O 3.40 -0.61 0.33", "O -0.07 -3.63 -0.25", "O -2.45 1.75 2.23", "Hf -1.44 0.41 3.55", "O 2.17 -0.59 3.13", "O 0.67 3.81 0.34", "Hf -3.79 0.39 1.03", "O -3.30 -0.58 -2.34", "Hf 3.80 0.44 -1.50", "O 2.62 -3.28 -0.27", "O 2.96 1.75 2.44", "O 2.72 1.80 -2.73", "O -2.71 -3.30 -0.22", "Hf 1.50 0.43 -4.02", "O -3.19 -0.58 2.85", "O -2.60 1.92 -2.89", "O 0.09 -3.72 2.31", "Hf 1.15 -2.32 3.56"]}, "warnings_in_any_run_including_those_set_aside": {"cutoff_below_recommended": "The cutoff of 420 eV is below the recommended 500 eV.", "changed_orbitals": "An atom's p, d or f electrons moved to other orbitals or atoms between two SCF runs.", "barrier_in_doubt": "The path is highest at an end point, so it has no barrier, to the accuracy of force_tolerance.", "neb_end_point": "The last end point is at least 1.690 eV higher than another geometry on the same side of the energy maximum, so the barrier from this end point is underestimated."}, "run_times": ["a first look at one charge, with several r²SCAN relaxations side by side, in our DFT code (97 atoms): 533 s on 16 vCPUs (AMD EPYC).", "a stretch of the search, which is many r²SCAN relaxations and elastic bands, in our DFT code, 3 runs (97 to 289 atoms): 1,277 to 6,525 s each on 16 vCPUs (AMD EPYC).", "r²SCAN single point, in our DFT code, 2 runs (97 atoms): 27 to 30 s each on 16 vCPUs (AMD EPYC).", "r²SCAN single point, at the higher cutoff and on the finer mesh, in our DFT code, 4 runs (289 atoms): 181 to 226 s each on 16 vCPUs (AMD EPYC).", "relaxations in r²SCAN and then in HSE06, in our DFT code, 2 runs (97 atoms): 139 to 141 s each on 16 vCPUs (AMD EPYC).", "elastic bands in r²SCAN and then in HSE06, with their ends' relaxations, in our DFT code, 2 runs (97 atoms): 867 to 1,006 s each on 16 vCPUs (AMD EPYC).", "HSE06 single point, in our DFT code (97 atoms): 93 s on 16 vCPUs (AMD EPYC).", "r²SCAN single points that test a closed shell against spin-polarised states, in our DFT code, 3 runs (97 to 289 atoms): 60 to 430 s each on 16 vCPUs (AMD EPYC)."]}